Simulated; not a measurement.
{"formula": "AuSn3As2", "space_group": "Immm", "property": "Bader charges", "method": {"name": "r²SCAN, with Bader's analysis of the density", "program": "our DFT code", "known_error": "In our tests on over 100 crystals, our DFT code's and VASP's mean charges of an element differed by 0.01 e in the median, and by about 0.3 e at most, in perchlorates, where our DFT code's match a calculation with all the electrons."}, "notes": ["A Bader charge is not an oxidation state: in a salt it's usually smaller, and in an alloy it also counts how the atoms share the space.", "Our own script averages the atoms' charges, and gives any maximum of the density on a bond between two like atoms of a non-metal or metalloid to those atoms.", "Electrons between the atoms, as in an electride, count as an atom's unless the density has a maximum there.", "The values leave out spin–orbit coupling."], "structure": {"cell": {"a": 3.999, "b": 5.713, "c": 12.335}, "sites": [["Au", "2a", 0, 0, 0], ["Sn", "2d", 0.5, 0, 0.5], ["Sn", "4j", 0.5, 0, 0.1664], ["As", "4i", 0, 0, 0.3304]], "relaxed_in": "r²SCAN", "starting_structure": "a calculated one from the Alexandria database"}, "values": {"mean_charges_e": {"Au": -0.76, "Sn": 0.74, "As": -0.74}, "mean_basin_volumes_Å3": {"Au": 26.2, "Sn": 21.4, "As": 25.3}}, "ground_state": {"method": "r²SCAN", "program": "our DFT code", "energy_above_hull_meV_per_atom": 44, "magnetic_order": "none"}, "run_times": {"this_property": ["Our DFT code, r²SCAN single point with Bader charges (6 atoms, 576 k-points): 19 s on 4 vCPUs (AMD EPYC)."]}}